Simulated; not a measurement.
{"formula": "TcPt3", "space_group": "I4/mmm", "property": "electric field gradients and quadrupole couplings", "method": {"name": "r²SCAN", "program": "dft", "known_error": "These runs use the DFT code's usual PAW data, as the ground state did."}, "notes": ["The gradients are for atoms at rest. Vzz is the tensor's principal value of largest size. A coupling is the size of eQVzz/h, for the isotope's tabulated quadrupole moment Q (Stone, IAEA, INDC(NDS)-0833, 2021). A site's number counts its element's sites in the structure's order.", "Spin–orbit coupling is left out, which can move the gradients at and beside Pt. In our tests it moved some heavy elements' by next to nothing, and Bi's in Bi₂Se₃ by over half.", "The gradients are those of the magnetic state, whose order, uneven filling of the orbitals or slight distortion can give a site a gradient or an asymmetry that the structure's symmetry forbids. Where it makes a site's atoms differ, the largest is given. An NQR line leaves out the hyperfine field of that order, which would split it."], "caution": "Some of these results are doubtful; see the notes after them.", "structure": {"cell": {"a": 3.893, "c": 7.913}, "sites": [["Tc", "2a", 0, 0, 0], ["Pt", "2b", 0, 0, 0.5], ["Pt", "4d", 0, 0.5, 0.25]], "relaxed_in": "r²SCAN", "starting_structure": "a calculated one from the Materials Project"}, "values": {"sites": {"Tc": {"Vzz_1e21_V_per_m2": 2.8, "asymmetry": 0.22, "isotope": "99Tc", "quadrupole_coupling_size_MHz": 8.74, "highest_NQR_line_MHz": 1.45}, "Pt1": {"Vzz_1e21_V_per_m2": -1.8, "asymmetry": 0.87, "Vzz_axis": "along c"}, "Pt2": {"Vzz_1e21_V_per_m2": -1.06, "asymmetry": 0.63, "Vzz_axis": "at 79° to its shortest bond (to Pt)"}}}, "ground_state": {"method": "r²SCAN", "program": "dft", "energy_above_hull_meV_per_atom": 54, "magnetic_order": "antiferromagnetic"}, "notes_on_the_results": {"notes": ["By Löwdin's projections in the DFT code, Pt1's d orbitals hold 8.95 electrons, and dxy + dx²−y² − (dxz + dyz)/2 − dz² is −0.06, with z along the axis of Vzz; Pt2's d orbitals hold 8.89 electrons, and dxy + dx²−y² − (dxz + dyz)/2 − dz² is 0.00, with z along the axis of Vzz. These counts move charge from anions to cations, so they compare only between sites with like neighbours, and to about 0.03 electron. A positive imbalance makes Vzz more positive, but uneven p orbitals, which aren't counted, often outweigh it.", "The gradient at Pt1 and Pt2 is what is left of large parts that cancel.", "At Tc, a coarser mesh of k-points may change the gradient by up to a quarter, or by 0.04 × 10²¹ V/m² where it is small.", "We haven't compared a gradient at Pt1 and Pt2 with measurement, so the known error doesn't cover it.", "Where the asymmetry is near 1, Vzz's sign and axis say little.", "The remaining notes are on the crystal's structure and ground state.", "The crystal lies 54 meV per atom above another structure of this formula, one from Alexandria in space group P4/mmm.", "Only some starts reach its moments, and DFT often gives such a metal moments that the real one lacks, so this one's may not be real."]}, "run_times": {"this_property": ["r²SCAN single point with electric field gradients (8 atoms, 3,630 k-points, spin-polarised): 1.8 min on 16 vCPUs (Intel Xeon).", "r²SCAN single point with electric field gradients on a coarser k-mesh as a check (8 atoms, 1,728 k-points, spin-polarised): 84 s on 16 vCPUs (Intel Xeon).", "r²SCAN single point (8 atoms, 1,728 k-points, spin-polarised): 75 s on 16 vCPUs (Intel Xeon).", "Together these used 71 vCPU-minutes."]}}